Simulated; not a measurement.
{"formula": "Ca4P2Te", "space_group": "I-42d", "property": "relaxed structure and formation energy", "method": {"name": "r²SCAN+rVV10", "program": "dft", "known_error": "On compounds with a large volume per atom in our tests, it missed measured formation enthalpies by 0.06 eV per atom and volumes by 1.7% on average. Its competing phases and elements may have used any of our builds. Put on one zero, their energies agreed within 0.13 meV per atom in nine of ten, but about one magnetic run in fifty ended in another state."}, "notes": ["A learned potential took the relaxation's first steps, and DFT finished it. No distortion of lower symmetry was looked for, except any that an order of spins or orbitals brings, so the crystal may be unstable against one.", "The values with spin–orbit coupling rest on a further run, with no atom moved. All the others leave it out.", "The hull is built from a list of measured and predicted phases of these elements, in the same method. Most of those were relaxed by a learned potential and then loosely by DFT, which in a few left the potential's cell as it was.", "The formation energy is relative to fcc Ca, black P (measured enthalpies usually start from red P or else from white P, which lies higher) and trigonal Te.", "Our list of phases has no other structure of this formula, so none was compared.", "The gap in r²SCAN+rVV10 is typically 20 to 30% too narrow, by our tests."], "values": {"formation_energy_eV_per_atom": -1.508, "energy_above_hull_meV_per_atom": 0, "cohesive_energy_eV_per_atom": 4.14, "band_gap_eV": 2.0, "gap_is_direct": false, "least_direct_gap_eV": 2.01, "density_g_per_cm3": 3.26, "volume_Å3_per_atom": 25.48, "magnetic_order": "none", "formation_energy_with_spin_orbit_eV_per_atom": -1.506, "band_gap_with_spin_orbit_eV": 1.92, "least_direct_gap_with_spin_orbit_eV": 1.94, "dimensions_of_bonding": 3, "is_polar": false, "nearest_neighbours_Å": {"Ca–P": 2.84, "Ca–Te": 3.07}, "neighbours": {"Ca": "4 P at 2.84 to 3.27 Å and 2 Te at 3.07 and 3.30 Å [CaP₄Te₂ octahedron, uneven bonds, angles 79 to 111°]", "P": "8 Ca at 2.84 to 3.27 Å", "Te": "8 Ca (4 at 3.07 and 4 at 3.30 Å)"}, "shortest_distances_of_other_pairs_Å": {"Ca–Ca": 3.33}, "lowest_mixture_of_other_formulas": [{"formula": "Ca3P2", "space_group": "C2/m", "share_of_atoms": 0.714, "formation_energy_eV_per_atom": -1.333, "structure_is_from": "OQMD"}, {"formula": "CaTe", "space_group": "Fm-3m", "share_of_atoms": 0.286, "formation_energy_eV_per_atom": -1.927, "structure_is_from": "the Materials Project"}], "energy_above_that_mixture_meV_per_atom": -6}, "structure": {"cell": {"a": 8.96, "c": 8.887}, "sites": [["Ca", "16e", 0.0725, 0.1725, 0.3199], ["P", "8d", 0.3721, 0.25, 0.125], ["Te", "4a", 0, 0, 0]], "relaxed_in": "r²SCAN+rVV10", "before_relaxation": {"source": "a guess, made by putting other elements into another crystal's structure, and relaxing or resizing it with learned potentials", "space_group": "I-42d", "cell": {"a": 8.985, "c": 8.906}, "sites": [["Ca", "16e", 0.0721, 0.1723, 0.3196], ["P", "8d", 0.3731, 0.25, 0.125], ["Te", "4a", 0, 0, 0]]}}, "notes_on_the_results": {"notes": ["Through its 4 P and 2 Te, Ca shares faces with 5 Ca, edges with 6 Ca, and corners with 15 Ca (Ca–P/Te–Ca 129 to 164°).", "The relaxed crystal is itself among the listed phases, one built by analogy with a form of Ca₄Sb₂Te.", "No moments survive from a start with parallel spins.", "The band gap is indirect, from Γ to a point near k = (0.74, 0.26, 0.13). The least direct gap lies at Γ. Here k is in the reciprocal axes of the conventional cell."]}, "run_times": {"relaxation_and_ground_state": ["The learned potential PET-MAD, first guess at the structure, which DFT may not use (14 atoms): 15 s on 4 vCPUs (AMD EPYC).", "r²SCAN+rVV10 single point, 3 runs (14 atoms): from 8 s (3×3×3 k-mesh) to 23 s (5×5×5 k-mesh) on 4 vCPUs (AMD EPYC), summing to 51 s.", "r²SCAN+rVV10 relaxation (14 atoms, 3×3×3 k-mesh, 4 steps): 13 s on 4 vCPUs (AMD EPYC).", "r²SCAN+rVV10 single point with band energies (14 atoms, 3×3×3 k-mesh, bands at 38 k-points): 9 s on 16 vCPUs (AMD EPYC).", "r²SCAN+rVV10 single point with band energies, 3 runs (14 atoms, 3×3×3 k-mesh): from 12 s (bands at 10 k-points) to 19 s (bands at 15 k-points) on 4 vCPUs (AMD EPYC), summing to 49 s.", "r²SCAN+rVV10+SOC single point with band energies (14 atoms, 3×3×3 k-mesh, bands at 9 k-points): 14 s on 16 vCPUs (AMD EPYC).", "Together these used 15 vCPU-minutes."]}}